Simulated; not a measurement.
{"formula": "Ni2Pd", "space_group": "I4/mmm", "property": "magnetic ground state among collinear orders", "method": {"name": "r²SCAN", "program": "dft", "known_error": "On metals of V to Ni other than oxides and halides in our tests, it told rightly whether a magnet has a net moment or is an antiferromagnet in 82 of 96, made strong magnets' net moments 14% too large on average, and gave moments to 13 of 22 that have no magnetic order. Its competing phases and elements may have used one too. Put on one zero, their energies agreed within 0.13 meV per atom in nine of ten, but about one magnetic run in fifty ended in another state."}, "notes": ["The moments are spins alone, and a site's is that within a sphere whose radius is about 0.4 of its atom's shortest bond.", "Moments that are too large can reverse the polarisation's sign, as they do in iron.", "In our tests r²SCAN made most magnetic metals' net moments too large, a few by over half. A weak moment can be several times too large, and even a large one may not be real."], "caution": "Some of these results are doubtful; see the notes after them.", "values": {"magnetic_order": "ferromagnetic", "kind_of_order_is_decided_in_this_method": true, "net_moment_μB_per_formula_unit": 1.84, "magnetisation_T": 0.59, "site_moments_μB": {"Ni": 0.88, "Pd": 0.25}, "spin_polarisation_at_fermi_level_percent": -69, "list_of_orders": [{"order": "parallel spins", "energy_meV_per_magnetic_atom": 0}, {"order": "spins opposed in none of the Ni–Ni pairs at 2.42 Å and 1/5 at 3.72 Å (no moment on Pd)", "energy_meV_per_magnetic_atom": 16.6}, {"order": "spins opposed in 1/4 of the Ni–Ni pairs at 2.42 Å and 2/5 at 3.72 Å (no moment on Pd)", "energy_meV_per_magnetic_atom": 76}, {"order": "spins opposed in half of the Ni–Ni pairs at 2.42 Å and 4/5 at 3.72 Å (0.7 μB on Ni and no moment on Pd)", "energy_meV_per_magnetic_atom": 94}, {"order": "spins opposed in all of the Ni–Ni pairs at 2.42 Å and none at 3.72 Å (0.6 μB on Ni)", "energy_meV_per_magnetic_atom": 133}]}, "structure": {"cell": {"a": 2.645, "c": 10.399}, "sites": [["Ni", "4e", 0, 0, 0.3229], ["Pd", "2a", 0, 0, 0]], "relaxed_in": "r²SCAN", "starting_structure": "a calculated one from the Alexandria database"}, "ground_state": {"method": "r²SCAN", "program": "dft", "energy_above_hull_meV_per_atom": 47}, "notes_on_the_results": {"notes": ["By their coarse meshes of k-points, the list's energies can be several meV off.", "The polarisation is averaged over about 0.1 eV, and is negative since it favours the minority spin.", "This is the lowest state found from 11 collinear starts. The list's distances and energies, per Ni, are from rougher runs with fewer k-points, on the structure relaxed from parallel spins. With the two compared states relaxed and with the full k-points, the best other state lies 15.1 meV per Ni higher. The list leaves out further states, from +102 up."]}}